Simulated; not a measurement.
{"formula": "Zr5Si2Bi2", "space_group": "Cmce", "property": "relaxed structure and formation energy", "method": {"name": "r²SCAN", "program": "our DFT code", "known_error": "On compounds other than oxides and halides in our tests, it missed measured formation enthalpies by 0.06 eV per atom and volumes by 1.6% on average. Its competing phases and elements may have used any of our builds. Put on one zero, their energies agreed within 0.13 meV per atom in nine of ten, but about one magnetic run in fifty ended in another state."}, "notes": ["A learned potential took the relaxation's first steps, and DFT finished it. No distortion of lower symmetry was looked for, except any that an order of spins or orbitals brings, so the crystal may be unstable against one.", "The values with spin–orbit coupling rest on a further run, with no atom moved. All the others leave it out. In our tests on six compounds, our DFT code and VASP differed by 0.01 eV per atom on average in the coupling's effect on the formation energy.", "The hull is built from a list of measured and predicted phases of these elements, in the same method. Most of those were relaxed by a learned potential and then loosely by DFT, which in a few left the potential's cell as it was.", "In our tests the cohesive energies of 22 transition metals missed by 0.4 eV per atom on average, and a compound carries its elements' errors in proportion.", "Without spin–orbit coupling, which lowers free atoms of Tl, Pb, Bi and Po, the cohesive energy is too high.", "The states at the Fermi level are averaged over about 0.1 eV.", "A label such as Zr1 counts that element's sites, in the structure's order.", "The formation energy is relative to ω-Zr (lower in r²SCAN than its usual form), diamond Si and rhombohedral Bi.", "Our list of phases has no other structure of this formula, so none was compared."], "values": {"formation_energy_eV_per_atom": -0.753, "energy_above_hull_meV_per_atom": 0, "cohesive_energy_eV_per_atom": 5.46, "band_gap_eV": 0.0, "states_at_fermi_level_per_eV_per_atom": 0.65, "unenhanced_sommerfeld_coefficient_mJ_per_K2_per_mol_of_atoms": 1.53, "density_g_per_cm3": 7.93, "volume_Å3_per_atom": 21.65, "magnetic_order": "none", "formation_energy_with_spin_orbit_eV_per_atom": -0.739, "band_gap_with_spin_orbit_eV": 0.0, "states_at_fermi_level_with_spin_orbit_per_eV_per_atom": 0.65, "dimensions_of_bonding": 3, "is_polar": false, "nearest_neighbours_Å": {"Si–Si": 2.53, "Zr–Si": 2.76, "Zr–Bi": 3.0}, "neighbours": {"Zr1": "4 Si (2 at 2.89 and 2 at 2.90 Å), 2 Bi at 3.09 Å and 8 Zr (4 at 3.19 and 4 at 3.24 Å)", "Zr2": "3 Si (2 at 2.76 and 1 at 2.77 Å), 3 Bi (1 at 3.00, 1 at 3.05 and 1 at 3.06 Å) and 4 Zr at 3.19 to 3.49 Å", "Si": "1 Si at 2.53 Å and 8 Zr at 2.76 to 2.90 Å", "Bi": "7 Zr at 3.00 to 3.09 Å"}, "shortest_distances_of_other_pairs_Å": {"Bi–Bi": 3.81}, "lowest_mixture_of_other_formulas": [{"formula": "Zr4SiBi2", "space_group": "I4/mcm", "share_of_atoms": 0.778, "formation_energy_eV_per_atom": -0.656, "structure_is_from": "our own calculations"}, {"formula": "ZrSi", "space_group": "Cmcm", "share_of_atoms": 0.222, "formation_energy_eV_per_atom": -0.98, "structure_is_from": "the Materials Project"}], "energy_above_that_mixture_meV_per_atom": -25}, "structure": {"cell": {"a": 14.643, "b": 7.321, "c": 7.27}, "sites": [["Zr", "4a", 0, 0, 0], ["Zr", "16g", 0.1185, 0.1666, 0.3286], ["Si", "8f", 0, 0.1231, 0.6224], ["Bi", "8d", 0.211, 0, 0]], "relaxed_in": "r²SCAN", "before_relaxation": {"source": "a calculated one from the Alexandria database", "space_group": "Cmce", "cell": {"a": 14.764, "b": 7.328, "c": 7.266}, "sites": [["Zr", "4a", 0, 0, 0], ["Zr", "16g", 0.1179, 0.1674, 0.3277], ["Si", "8f", 0, 0.1233, 0.6224], ["Bi", "8d", 0.2122, 0, 0]]}}, "notes_on_the_results": {"notes": ["The relaxed crystal is itself among the listed phases, one from Alexandria.", "No lower state came from starting with parallel or opposed spins."]}, "run_times": {"relaxation_and_ground_state": ["The learned potential PET-MAD, first guess at the structure, which DFT may not use (18 atoms): 14 s on 4 vCPUs (Intel Xeon).", "Our DFT code, r²SCAN single point, 10 runs (18 atoms): from 11 s (90 k-points, light settings) to 1.9 min (90 k-points, spin-polarised, light settings) on 4 vCPUs, summing to 7.0 min.", "Our DFT code, r²SCAN single point (18 atoms, 90 k-points, spin-polarised, light settings): 3 s on one H100 GPU.", "Our DFT code, r²SCAN relaxation (18 atoms, 90 k-points, 6 steps): 56 s on 4 vCPUs (Intel Xeon 6975P-C).", "Our DFT code, r²SCAN single point with band energies (18 atoms, 128 k-points, bands at 127 k-points): 24 s on 16 vCPUs (AMD EPYC).", "Our DFT code, r²SCAN single point with density of states (18 atoms, 48 k-points, 384-point k-mesh for the density of states): 32 s on 4 vCPUs (Intel Xeon 6975P-C).", "Our DFT code, r²SCAN+SOC single point with density of states (18 atoms, 48 k-points, 384-point k-mesh for the density of states): 4 s on one H100 GPU.", "Together these used 41 vCPU-minutes and 7 s of an H100."]}}